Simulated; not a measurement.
{"formula": "Na4Ce3NpS8", "space_group": "R-3m", "property": "refractive index and optical absorption", "method": {"name": "r²SCAN by independent particles, moved to HSE06's gap, without excitons, local fields, phonons or spin–orbit coupling", "program": "dft", "known_error": "In our test on PbTe, whose gap spin–orbit coupling nearly closes, this method falsely made it a solar cell of 28% efficiency."}, "notes": ["Spin–orbit coupling, which is left out, splits a partly filled f shell, and may change the gap and this spectrum markedly.", "The onsets share the error of HSE06's gap. We have no test on such magnets, and in our tests on four magnetic dioxides of actinides HSE06 missed the measured gap by 0.3 eV on average.", "The remaining notes are on the crystal's structure and ground state.", "r²SCAN leaves the 4f electron of trivalent Ce at the Fermi level, which can make an insulator a metal. A partly filled 4f shell has several states in r²SCAN, and a calculation can end in one that is up to 0.1 eV per atom above the lowest.", "A partly filled 5f shell has several states in r²SCAN, and a calculation can end in one that is up to 0.1 eV per atom above the lowest, with another gap and another ranking of the magnetic orders.", "The ground state's moments on neptunium are the spins alone, without the orbital moments that spin–orbit coupling brings. The real moments on neptunium, and their order, may be quite different, or they may vanish.", "r²SCAN puts the filled 5f levels of neptunium too high and the empty ones too low, so the real gap may be much wider than r²SCAN's.", "The ground state's two gaps alone don't show whether spin–orbit coupling has inverted the bands.", "With spin–orbit coupling a gap in r²SCAN is usually too narrow, unless the bands are inverted, so it needn't be nearer the real one than the gap without.", "r²SCAN can choose the wrong magnetic order, or give one to a crystal that really has none."], "caution": "Some of these results are doubtful; see the notes after them.", "structure": {"cell": {"a": 8.308, "c": 19.836}, "sites": [["Na", "3a", 0, 0, 0], ["Na", "9e", 0.5, 0, 0], ["Ce", "9d", 0.5, 0, 0.5], ["Np", "3b", 0, 0, 0.5], ["S", "6c", 0, 0, 0.2453], ["S", "18h", 0.165, 0.835, 0.5778]], "relaxed_in": "r²SCAN", "starting_structure": "a calculated one from the Alexandria database"}, "values": {"refractive_index_at_long_wavelengths": 2.22, "electronic_permittivity": 4.95, "refractive_index_at_589_nm": 2.49, "refractive_index_at_589_nm_by_polarisation": {"across c": 2.62, "along c": 2.19}, "birefringence_at_long_wavelengths": 0.207, "birefringence_at_589_nm": 0.435, "abbe_number": null, "onset_of_direct_absorption_at_1_per_μm_eV": 2.05, "onset_above_band_gap_eV": 0.1, "onset_of_direct_absorption_at_10_per_μm_eV": 2.78, "direct_absorption_at_589_nm_per_μm": 2.1, "efficiency_of_an_ideal_solar_cell_0.5_μm_thick_by_direct_absorption_percent": 19.9}, "ground_state": {"method": "r²SCAN", "program": "dft", "energy_above_hull_meV_per_atom": 0, "magnetic_order": "ferromagnetic", "kind_of_order_is_decided_in_this_method": false}, "notes_on_the_results": {"notes": ["Spin–orbit coupling takes much of r²SCAN's gap, so this spectrum, which lacks it, may be far from the real one.", "Every transition is moved up by 1.24 eV, which makes the least direct gap 1.94 eV, as in HSE06. That is also its band gap. The calculated cell is nearly 4 copies of a smaller one, whose bands it folds together, so the least direct gap here may be an indirect gap of that smaller cell.", "The transition across r²SCAN's least direct gap, at Γ in this cell's folded zone, is weak: its Kane energy 2|p|²/m is 0.02 eV, as a mean over polarisations (0.03 across c and 0.00 along c). That is summed over the 2 transitions within about 0.03 eV of the lowest. The first transition at that point whose mean Kane energy is 1 eV or more lies 2.43 eV higher.", "The polarisations' onsets lie close together: their spread, from where one reaches 1 per μm to where all do, is 0.07 eV.", "Up to 9 eV, the mean ε₂, smoothed by 0.1 eV, has 5 peaks, of which the lowest in energy and the most prominent are 0.58 at 2.2 eV, 2.0 at 2.9 eV, 6.2 at 5.4 eV and 8.4 at 8.4 eV.", "Light of 589 nm lies above the direct gap, so the index there is the real part of a complex one, which we haven't tested and which can change fast with the wavelength. The mean index rises by 0.1394 from 656 to 486 nm, for an Abbe number of 10.7, which doesn't count, since the crystal absorbs at or near those wavelengths.", "Sunlight (AM1.5G) offers 15.9 mA/cm² above the band gap of 1.94 eV, of which a film 500 nm thick on a mirror, with no reflection at its front, absorbs 13.2. With only the radiative loss of a perfect absorber with that gap, a film's efficiency would be 19.9%. That is as uncertain as the absorption near the edge.", "The shift exceeds the gap that it corrects, so the strength of the absorption near the edge is uncertain. Where that absorption is strong, the index is uncertain too, even at long wavelengths. In a magnet one shift for all transitions is crude, and those within an ion's own shell, which colour many such crystals, are missing. With Np, spin–orbit coupling could lower the edge by anything from almost nothing to about 1.2 eV, and no value from this spectrum is corrected for that. If p, d or f levels of Np form a band edge, spin–orbit coupling mixes them, which can brighten a weak or forbidden transition, though not one that parity forbids. r²SCAN misplaces the f levels of Ce and Np, so the transitions from or to them are unreliable.", "The remaining notes are on the crystal's structure and ground state.", "The magnetic order is undecided, since the lowest states are too close to rank with confidence.", "The gap depends on the order: in r²SCAN and on the same k-points, another state, with opposed spins and no net moment, has a gap that is 0.11 eV wider."]}, "run_times": {"this_property": ["HSE06 single point with band energies, 2 runs (16 atoms, 3×3×3 k-mesh, bands at 3 k-points, spin-polarised): 5.3 to 6.8 min each on 16 vCPUs (Intel Xeon).", "PBEsol+U single point, 2 runs (16 atoms, 9 k-points, spin-polarised): 27 s to 4.0 min each on 4 vCPUs (Intel Xeon).", "PBEsol+U search for the lowest filling of the orbitals (16 atoms, 9 k-points, spin-polarised, light settings): 68 s on 4 vCPUs (Intel Xeon).", "r²SCAN single point with independent-particle optics, stopped by an error (16 atoms, 98 k-points, 121 empty bands, spin-polarised): 81 s on 16 vCPUs (Intel Xeon).", "r²SCAN single point with independent-particle optics, 2 runs (16 atoms, 98 k-points, spin-polarised): 1.8 min (1 k-point for the optics, 72 empty bands) and 13 min (121 empty bands, k·p interpolation between the k-points) on 16 vCPUs (Intel Xeon).", "Together these used 8.0 vCPU-hours."]}}